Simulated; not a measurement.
{"formula": "MgCu5", "space_group": "R32", "property": "electric field gradients and quadrupole couplings", "method": {"name": "r²SCAN", "program": "dft", "known_error": "In our tests on 74 crystals, 83 quadrupole couplings of various elements lay typically 10% from the measured ones, and within 25% four times in five, though small ones can be far off."}, "notes": ["The gradients are for atoms at rest. Vzz is the tensor's principal value of largest size. A coupling is the size of eQVzz/h, for the isotope's tabulated quadrupole moment Q (Stone, IAEA, INDC(NDS)-0833, 2021). A site's number counts its element's sites in the structure's order."], "caution": "Some of these results are doubtful; see the notes after them.", "structure": {"cell": {"a": 4.505, "c": 12.682}, "sites": [["Mg", "3a", 0, 0, 0], ["Cu", "6c", 0, 0, 0.3301], ["Cu", "9e", 0.3226, 0, 0.5]], "relaxed_in": "r²SCAN", "starting_structure": "a calculated one from the Materials Project"}, "values": {"sites": {"Mg": {"Vzz_1e21_V_per_m2": 0.22, "asymmetry": 0.0, "isotope": "25Mg", "quadrupole_coupling_size_MHz": 1.07, "highest_NQR_line_MHz": 0.321}, "Cu1": {"Vzz_1e21_V_per_m2": -2.04, "asymmetry": 0.0, "Vzz_axis": "along c", "isotope": "63Cu", "quadrupole_coupling_size_MHz": 10.9, "highest_NQR_line_MHz": 5.43}, "Cu2": {"Vzz_1e21_V_per_m2": 2.59, "asymmetry": 0.16, "Vzz_axis": "at 73° to its shortest bond (to Cu)", "isotope": "63Cu", "quadrupole_coupling_size_MHz": 13.8, "highest_NQR_line_MHz": 6.92}}}, "ground_state": {"method": "r²SCAN", "program": "dft", "energy_above_hull_meV_per_atom": 63, "magnetic_order": "none"}, "notes_on_the_results": {"notes": ["By Löwdin's projections, Cu1's d orbitals hold 9.83 electrons, and dxy + dx²−y² − (dxz + dyz)/2 − dz² is +0.01, with z along the axis of Vzz; Cu2's d orbitals hold 9.82 electrons, and dxy + dx²−y² − (dxz + dyz)/2 − dz² is 0.00, with z along the axis of Vzz. These counts move charge from anions to cations, so they compare only between sites with like neighbours, and to about 0.03 electron. A positive imbalance makes Vzz more positive, but uneven p orbitals, which aren't counted, often outweigh it.", "At Mg, a coarser mesh of k-points may change the gradient by up to a quarter, or by 0.04 × 10²¹ V/m² where it is small.", "The remaining notes are on the crystal's structure and ground state.", "Another structure of this formula, one built by analogy with a form of MgAu₅, in space group P-62m, lies 11 meV per atom below the crystal."]}, "run_times": {"this_property": ["r²SCAN single point with electric field gradients (6 atoms, 18×18×18 k-mesh): 44 s on 16 vCPUs (Intel Xeon).", "r²SCAN single point with electric field gradients (6 atoms, 14×14×14 k-mesh): 64 s on 4 vCPUs (Intel Xeon).", "r²SCAN single point (6 atoms, 11×11×11 k-mesh): 39 s on 4 vCPUs (Intel Xeon).", "Together these used 19 vCPU-minutes."]}}